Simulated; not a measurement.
{"material": "amorphous Ge₂₈Si₂₄As₈Se₄₀", "family": "infrared chalcogenide glasses", "design": {"base": "Se", "second": "Si", "second_percent": 24, "third": "Ge", "third_percent": 28, "fourth": "As", "fourth_percent": 8}, "nominal_atomic_percent": {"As": 8.0, "Ge": 28.0, "Se": 40.0, "Si": 24.0}, "method": "One cell of this glass, which learned potentials quenched from the melt and DFT then relaxed. One cell's values scatter about the glass's. The melts were cooled under a load, which was chosen to bring six trial glasses near their measured densities. So fast a quench leaves more disorder than a real glass has, and the composition may really crystallise or unmix. VASP then calculated the cells in r²SCAN+rVV10 at one k-point, without spin. A cell counts as relaxed if no force is over 0.15 eV/Å. A learned potential proposes how the ions follow a strain or a field, and directions in which it slides are pinned. That can leave one cell's modulus a fifth too high. The moduli are Voigt's averages, an upper bound. Neighbours are counted within 0.4 Å of the sum of their covalent radii but not across four-membered rings, and their means are over the atoms. The mean bond length averages each kind of bond's median. The formation energy is from the elements' crystals and molecules, whose runs had their own cutoff and k-meshes, with no correction. The electrons' responses are plain r²SCAN's. The spectrum is of independent electrons on a finer mesh, with the empty bands raised by HSE06's shift. Tauc's line is fitted where α is 100,000 to 400,000 per cm. The index is at 1550 nm, from that spectrum alone. The index leaves out the defects' absorption, below the Tauc gap or under 0.25 eV in r²SCAN. A nearly gapless cell's index can be a fifth from the others'.", "check_against_measurements": {"summary": "Against measurements on chalcogenide films and glasses, this method's mean error, and its root-mean-square error in a change, were: density 3% low and 4% (32 cases, and 1 with no value); Young's modulus 14% low and 20% (32 cases); index 7% high and 11% (18 cases); dielectric constant κ 4% high and 24% (8 cases, and 2 with no value); Tauc gap 22% low and 29% (27 cases). Over amorphous materials of all sorts, they were 1% high and 2% for 50 bond lengths, and 1% high and 13% for 53 coordination numbers. Between like materials the Tauc gap did no better than predicting no change. There were too few cases to judge dielectric constant κ. No formation energy or thermal conductivity was compared.", "properties": {"density": {"bar": "met", "least_change_taken_as_resolved": "10%"}, "Young's modulus": {"bar": "missed, with an error in a change of 20%, against a bar of 13% and 44% for predicting no change", "least_change_taken_as_resolved": "22%"}, "refractive index": {"bar": "missed, with an error in a change of 11%, against a bar of 3.5% and 22% for predicting no change", "least_change_taken_as_resolved": "13%"}, "mean bond length": {"bar": "missed, with an error in a change of 2.7% among films, against a bar of 2% and 22% for predicting no change", "least_change_taken_as_resolved": "4%"}, "mean coordination number": {"bar": "missed, with an error in a change of 13% (15% among films), against a bar of 10% and 69% for predicting no change", "least_change_taken_as_resolved": "17%"}}, "failed": {"Tauc gap, between like materials": "an error in a change of 29%, against a bar of 9% and 24% for predicting no change"}}, "atoms_in_the_cell": {"As": 8, "Ge": 28, "Se": 40, "Si": 24}, "density_g_per_cm3": 4.073, "youngs_modulus_gpa": 33.018, "mean_coordination": 3.14, "mean_bond_length_angstrom": 2.402, "formation_energy_ev_per_atom": -0.118, "static_dielectric_constant": 14.021, "refractive_index": 3.232, "tauc_gap_ev": 0.983, "bulk_modulus_gpa": 24.694, "shear_modulus_gpa": 12.926, "electronic_dielectric_constant": 10.007, "hse06_gap_between_levels_at_gamma_ev": 0.928, "failures": [], "structure_from_the_learned_potential": {"cubic_cell_side_angstrom": 13.848, "positions_angstrom": {"As": [[0.868, 5.637, 4.919], [8.271, 0.982, 12.393], [7.467, 4.665, 7.416], [13.437, 2.994, 2.003], [1.913, 13.019, 3.956], [12.418, 6.455, 12.232], [8.066, 3.319, 5.398], [8.55, 5.589, 12.521]], "Ge": [[7.775, 6.975, 6.595], [5.527, 8.08, 6.635], [0.044, 1.647, 11.004], [0.814, 0.215, 7.834], [12.175, 8.616, 3.691], [13.679, 8.548, 11.791], [1.866, 7.222, 3.426], [3.532, 3.413, 10.151], [1.671, 4.082, 2.977], [11.661, 13.4, 0.033], [9.951, 7.847, 7.382], [1.888, 7.902, 10.405], [7.308, 1.483, 8.55], [9.488, 9.228, 0.198], [1.824, 11.064, 2.465], [13.024, 10.098, 13.626], [10.058, 8.495, 9.793], [11.744, 8.584, 1.251], [0.721, 9.352, 3.902], [2.829, 1.391, 2.996], [5.403, 1.362, 3.584], [12.351, 11.025, 6.887], [10.699, 9.622, 5.637], [4.132, 9.681, 8.004], [2.077, 12.366, 6.388], [0.797, 10.273, 6.22], [10.918, 11.137, 12.983], [10.035, 7.564, 12.134]], "Se": [[6.354, 13.225, 9.538], [12.669, 3.381, 9.544], [3.111, 1.057, 10.73], [12.638, 13.389, 6.374], [9.803, 1.006, 8.656], [9.119, 4.292, 10.595], [1.354, 6.533, 1.083], [8.332, 7.097, 4.268], [3.901, 6.205, 6.394], [2.482, 11.022, 12.474], [8.813, 10.526, 9.87], [4.149, 2.684, 7.861], [4.898, 10.144, 10.204], [4.803, 2.985, 13.532], [3.67, 13.761, 0.556], [1.893, 8.771, 7.947], [11.542, 1.24, 12.04], [10.643, 1.229, 1.442], [1.666, 2.289, 5.137], [12.511, 9.002, 9.638], [11.909, 2.797, 5.765], [11.168, 5.803, 7.643], [5.338, 5.14, 2.968], [4.134, 10.462, 1.929], [5.737, 6.671, 9.595], [7.143, 1.661, 1.904], [0.747, 3.548, 12.608], [5.911, 13.244, 4.885], [9.464, 0.267, 4.739], [1.281, 5.802, 9.517], [6.293, 11.529, 12.92], [8.287, 11.96, 2.216], [5.188, 8.827, 4.401], [8.414, 10.592, 5.792], [12.256, 11.974, 2.992], [4.984, 7.415, 12.95], [0.218, 13.747, 0.179], [9.799, 4.565, 2.122], [0.489, 12.304, 9.699], [4.299, 11.772, 7.019]], "Si": [[6.304, 5.938, 11.735], [13.402, 2.058, 4.15], [8.034, 12.399, 4.451], [6.368, 13.583, 11.763], [13.681, 4.734, 10.968], [5.858, 3.523, 4.584], [8.895, 0.298, 2.523], [5.232, 4.252, 6.692], [9.276, 5.02, 4.314], [4.195, 6.798, 4.062], [12.865, 6.51, 0.757], [4.473, 0.963, 12.536], [9.879, 0.244, 10.755], [4.211, 11.631, 13.839], [12.091, 4.906, 2.244], [0.934, 11.579, 0.268], [11.276, 5.015, 5.499], [5.6, 3.726, 11.521], [13.385, 13.503, 4.091], [4.352, 8.042, 10.847], [12.621, 6.228, 4.113], [7.547, 2.596, 10.775], [10.509, 11.826, 10.707], [12.356, 11.348, 9.276]]}}, "structure_relaxed_by_dft": {"cubic_cell_side_angstrom": 13.814, "positions_angstrom": {"As": [[0.982, 5.712, 4.929], [8.186, 0.985, 12.327], [7.519, 4.673, 7.304], [13.469, 2.945, 2.107], [1.792, 13.021, 3.903], [12.508, 6.312, 12.144], [8.058, 3.342, 5.256], [8.628, 5.511, 12.459]], "Ge": [[7.836, 7.006, 6.529], [5.694, 8.327, 6.54], [0.084, 1.321, 11.279], [0.596, 0.266, 7.76], [12.097, 8.498, 3.699], [0.011, 8.417, 11.853], [1.899, 7.321, 3.38], [3.834, 3.517, 10.013], [1.727, 3.985, 3.159], [11.446, 13.382, 13.804], [10.012, 7.769, 7.395], [1.977, 7.708, 10.271], [7.297, 1.458, 8.437], [9.4, 9.072, 0.136], [1.663, 11.076, 2.408], [12.817, 9.991, 13.554], [10.12, 8.436, 9.789], [11.625, 8.461, 1.236], [0.615, 9.375, 3.821], [2.798, 1.374, 2.993], [5.32, 1.24, 3.646], [12.312, 10.927, 6.888], [10.68, 9.526, 5.649], [4.097, 9.884, 7.903], [1.905, 12.412, 6.342], [0.788, 10.26, 6.136], [10.731, 11.104, 12.946], [10.114, 7.453, 12.09]], "Se": [[6.438, 13.131, 9.475], [12.981, 3.115, 9.544], [3.122, 1.292, 10.527], [12.396, 13.312, 6.392], [9.793, 1.052, 8.601], [9.166, 4.227, 10.485], [1.392, 6.765, 0.988], [8.423, 7.156, 4.193], [4.028, 6.399, 6.335], [2.344, 10.997, 12.455], [8.769, 10.427, 9.841], [4.02, 2.917, 7.688], [4.856, 10.176, 10.155], [4.791, 3.086, 13.404], [3.432, 0.088, 0.413], [1.916, 8.836, 7.746], [11.419, 1.274, 12.024], [10.539, 1.175, 1.511], [1.559, 2.268, 5.206], [12.576, 8.946, 9.664], [11.682, 2.72, 5.776], [11.31, 5.768, 7.652], [5.277, 5.135, 2.894], [4.021, 10.637, 1.961], [5.871, 6.76, 9.532], [7.042, 1.589, 1.944], [0.708, 3.282, 12.853], [5.806, 12.998, 4.905], [9.338, 0.185, 4.777], [1.967, 5.284, 9.924], [6.157, 11.593, 12.936], [8.256, 11.812, 2.247], [5.331, 8.9, 4.237], [8.397, 10.545, 5.936], [12.186, 11.821, 3.065], [5.184, 7.522, 12.915], [0.033, 13.666, 0.224], [9.876, 4.607, 2.076], [0.387, 12.383, 9.7], [3.966, 12.178, 7.441]], "Si": [[6.451, 6.058, 11.668], [13.242, 2.02, 4.227], [7.945, 12.252, 4.486], [6.286, 13.562, 11.688], [0.064, 4.42, 11.081], [5.819, 3.514, 4.492], [8.785, 0.219, 2.56], [5.277, 4.414, 6.566], [9.304, 5.061, 4.258], [4.243, 6.898, 4.0], [12.898, 6.461, 0.711], [4.427, 1.055, 12.416], [9.792, 0.235, 10.69], [4.045, 11.737, 13.803], [12.174, 4.876, 2.236], [0.75, 11.499, 0.242], [11.267, 4.97, 5.51], [5.733, 3.842, 11.481], [13.217, 13.444, 4.137], [4.379, 8.048, 10.806], [12.668, 6.14, 4.136], [7.532, 2.577, 10.649], [10.422, 11.78, 10.661], [12.301, 11.269, 9.286]]}}, "run_times": ["melt and quench on a learned NEP in LAMMPS, and an anneal on PET-MAD-S 1.6, 6 runs (100 atoms): 855 to 1,279 s each on 4 vCPUs (AMD EPYC, Intel Xeon).", "r²SCAN+rVV10 relaxation in VASP, 6 runs (100 atoms): 438 to 776 s each on 16 vCPUs (AMD EPYC).", "r²SCAN response to a field in VASP, 4 runs (100 atoms): 1,507 to 2,586 s each on 16 vCPUs (AMD EPYC).", "r²SCAN+rVV10 force constants in VASP, with no result: 171 s on 16 vCPUs (Intel Xeon).", "r²SCAN+rVV10 elastic constants in VASP, 6 runs (100 atoms): 752 to 1,199 s each on 16 vCPUs (AMD EPYC, Intel Xeon).", "HSE06 levels in VASP, 4 runs (100 atoms): 100 to 215 s each on 16 vCPUs (AMD EPYC, Intel Xeon).", "r²SCAN optical spectrum in VASP, 4 runs (100 atoms): 425 to 539 s each on 16 vCPUs (AMD EPYC).", "r²SCAN+rVV10 force constants in VASP, 3 runs (100 atoms): 344 to 604 s each on 16 vCPUs (AMD EPYC, Intel Xeon)."]}